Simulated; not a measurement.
{"property": "capture of carriers at a defect's level", "host": "monoclinic HfO₂", "formula": "HfO2", "space_group": "P2_1/c", "defect": "Se on a site of O", "symbol": "Se_O", "level": "(+6/+5)", "lies_on": "site 1 of O's 2 kinds (4 Hf at a mean 2.20 Å in the crystal)", "method": "Every value is calculated by DFT, and not measured, in our plane-wave PAW DFT code. Each is under its method's name: the screened hybrid HSE06; DD-r²SCAN, which is r²SCAN with a share of 1/ε∞ = 0.22 of unscreened exact exchange; the middle-range hybrid HISS; or plain r²SCAN, whose gap is too narrow. The cell has 144 sites, on r²SCAN's lattice, with one mean-value k-point and smooth cutoffs centred on 510 eV (HSE06 and HISS) and 540 eV (DD-r²SCAN and r²SCAN). Each charge's start came from a search of many sites, shapes and spins in r²SCAN and HSE06. HSE06 relaxed those starts. To find two states that a downhill path joins, one charge's structure is then given the other charge and relaxed. Each method relaxed both states at those spins, and followed each along the line through the minima, with closed shells kept unpolarised. Lower electronic states were searched for at both minima's structures, and not at the other points. The points take a looser SCF tolerance than the default, which moved a test's energy by under 0.2 meV. Where the carrier leaves its orbital on the defect, the difference of the two curves is extended as a straight line. Levels have Kumagai and Oba's correction (Phys. Rev. B 89, 195205), and count from that method's own band edges. The ions beyond the cell are added, as a second vibration that a point charge displaces, to the relaxation energies, Huang–Rhys factors, light, barriers and cross-sections. Cross-sections follow Alkauskas, Yan and Van de Walle (Phys. Rev. B 90, 075202), on each method's anharmonic curves. All take HSE06's electron–phonon coupling with the bands within 26 meV of the edge, uncorrected for the cell's charge, and a point charge's Sommerfeld factor at HSE06's harmonic mean mass. That analysis is by our own code. There is no spin–orbit coupling, dispersion term, vibrational entropy or narrowing of the gap by vibrations.", "lab_check": {"result": "This kind missed most of the marks that were set before it was compared with measurements. Only its levels passed. The figures are HSE06's, mostly for Si, Ge and GaN, and no gate oxide or silicon nitride was checked.", "levels": "Passed in HSE06 and DD-r²SCAN, and missed in the other two. 55 of 57 were found, and missed by 0.13 eV on average (10% of the gap), and by up to 0.67. DD-r²SCAN's missed by 0.13, HISS's by 0.18 and r²SCAN's by 0.28. Differences within a host missed by 0.14 eV, which is 90% of their mean size, though those over 0.2 eV had the right sign in 93% of pairs. The only three in oxides (Ga₂O₃ and ZnO) were all about 0.4 eV too shallow (34 to 71% of their depth). HSE06's gaps of GaN and AlN are 8% too narrow, and the other hybrids' 5 to 16% too wide. Oxides' gaps may be further off.", "relaxation_energies": "Missed. 20 were too large by 0.17 eV on average (53% of the measured mean), as an offset and not a factor, and the other hybrids' were larger still. In GaN about 0.07 eV of that comes from how the measured ones are defined. Changes within a host were good to 28%, and those over 0.1 eV had the right sign in 96% of pairs. Ten phonon energies were 37% too low, largely as they leave out the ions beyond the cell.", "light": "Missed. All 16 energies were too low, by 0.45 eV on average (17%; DD-r²SCAN's missed by 12% and HISS's by 11%) and by up to 1.3 in ZnO, though changes over 0.2 eV within a host all had the right sign. Ten widths in GaN were within 11% on average, but their order was unreliable.", "cross_sections": "Missed badly. 30 of 44 got a value. The 16 that release under three times their relaxation energy were off by a median factor of 10, and by up to 10⁵. The other 14 were off by a median factor of about 6,000, and by up to 10¹⁰ or more, nearly all too low, as were all 7 at attractive centres.", "barriers": "Missed. The cross-sections' own had a value for only 11, which missed by 0.02 eV on average, or as much as their size. Of the 16 classical barriers on the curves, 8 were under 0.1 eV, and the rest were 0.12 to 2.3 eV. So a high barrier or a small cross-section here doesn't show that the real capture is slow."}, "known_error": "A random sample, of 69 levels of 25 defects, was repeated in HSE06 in a cell about twice as large, at one k-point. In gaps over 2 eV the levels moved by 0.3% of the gap on average, the relaxation energies by 1.5% of their mean and the barriers by 5% of theirs. In narrower gaps those were 1.3%, 7% and 27%, the last mostly in a few cases. Cross-sections typically moved under twofold, but at worst by over 10⁵ (in Ge). By the later, fuller set of those repeats, about one in nine distances between the minima, and one in seven Huang–Rhys factors, moved by 10% or more. Searching 26 crossings in all coordinates changed their barriers by about 20% of their mean, and lowered 5 by over 0.1 eV. In a small cell, VASP's HSE06 repeated 172 sums of the two relaxation energies to 0.3% of their mean in the wider gaps, and to 0.5% in the narrower. In one more it ended in another electronic state, and was 55% higher. A barrier that rests on an extended curve is rough. Searching 47 defects again, with three times the random moves, found a state that was over 0.1 eV lower at 5 of their 154 stable charges (3%), all in oxides.", "definitions": "Q is the mass-weighted distance along the straight line from the higher charge's minimum (x = 0) to the lower's (x = 1). A charge's relaxation energy is its energy at the other's structure above its own minimum. Its phonon energy is from the cell's curvature along Q about that minimum, and its Huang–Rhys factor counts the phonons in its relaxation. A barrier on the curves is the least classical energy at which the two states meet, with the carrier at its band's edge. Tunnelling or a crossing off the line can make a real activation energy far lower, and a repulsive centre's field adds to it. Marcus's is (released − λ)²/4λ, for the mean relaxation energy λ, where the two are within twofold. A capture is inverted if it releases more than the final charge's relaxation energy. Light's energies are vertical ones, between the level and that band's edge. They're given where they lie in the gap and both charges keep the carrier on the defect, and don't show that it glows. A width is at half height, for a Gaussian. It takes one vibration along the line for all those in the cell, and so is narrower than they would give wherever soft and stiff ones both take part. A cross-section is for direct capture by many phonons alone, into one final structure, and is the coefficient over √(3kT/m), with the density-of-states mass. It leaves out capture through excited or hydrogen-like states, other vibrations, Auger capture and light, so a real one can be far larger. The carrier is taken to be in its band, though many oxides trap holes by themselves. A host's atom between the sites, with an empty site beside it, has sometimes just swung aside by about 1 Å, with its bonds whole. A small v is a vacancy.", "notes_with_values_in_HSE06_unless_they_name_another_method": ["In this host HSE06 traps a hole with no defect, about 0.11 eV from its band's edge. So a defect binds one only by as much as its level is deeper than that.", "Some of these results are doubtful; see the notes after them."], "band_gap_eV": {"HSE06": 5.72, "DD-r²SCAN": 6.58, "HISS": 6.58, "r²SCAN": 4.59}, "level_above_valence_band_eV": {"HSE06": 0.59, "DD-r²SCAN": 0.92, "HISS": 1.1, "r²SCAN": -0.36}, "distance_between_the_minima_u½Å": {"HSE06": 9.08, "DD-r²SCAN": 8.98, "HISS": 9.24, "r²SCAN": 8.69}, "longest_move_of_an_atom_Å": {"HSE06": 0.71, "DD-r²SCAN": 0.69, "HISS": 0.71, "r²SCAN": 0.69}, "part_of_each_relaxation_energy_from_ions_beyond_the_cell_eV": 0.28, "states": [{"charge": 6, "net_spin_μB": 0, "structure_in_HSE06": "One Hf lies between the sites, with 6 O at 1.96 to 2.12 Å and 1 Se at 3.06 Å. One Se lies between the sites, with 3 O at 1.68 to 1.73 Å and 5 Hf at 2.85 to 3.20 Å. A 7-fold site of Hf is empty, 1.56 Å from the Hf and 1.67 Å from the Se. A 4-fold site of O is empty, 3.45 Å from the Hf and 1.40 Å from the Se. The two empty sites are 2.24 Å apart. Those two atoms are 3.06 Å apart. Of the host's other atoms, these have drawn apart: O–Hf from 2.04 to 2.80 Å.", "relaxation_is_a_rough_one_from_an_extended_curve_in": "r²SCAN", "relaxation_energy_eV": {"HSE06": 1.81, "DD-r²SCAN": 1.9, "HISS": 2.27, "r²SCAN": 1.41}, "phonon_energy_meV": {"HSE06": 21, "DD-r²SCAN": 23, "HISS": 24, "r²SCAN": 20}, "Huang_Rhys_factor": {"HSE06": 75.0, "DD-r²SCAN": 75.0, "HISS": 88.0, "r²SCAN": 60.0}}, {"charge": 5, "net_spin_μB": 1, "structure_in_HSE06": "One Hf lies between the sites, with 6 O at 1.98 to 2.25 Å and 1 Se at 2.69 Å. One Se lies between the sites, with 2 O at 1.68 to 1.73 Å and 4 Hf at 2.69 to 3.18 Å. A 7-fold site of Hf is empty, 1.64 Å from the Hf and 1.11 Å from the Se. A 4-fold site of O is empty, 3.47 Å from the Hf and 1.56 Å from the Se. The two empty sites are 2.24 Å apart. Those two atoms are 2.69 Å apart.", "relaxation_energy_eV": {"HSE06": 3.18, "DD-r²SCAN": 3.28, "HISS": 3.41, "r²SCAN": 3.01}, "phonon_energy_meV": {"HSE06": 18, "DD-r²SCAN": 19, "HISS": 19, "r²SCAN": 19}, "Huang_Rhys_factor": {"HSE06": 160.0, "DD-r²SCAN": 160.0, "HISS": 160.0, "r²SCAN": 150.0}}], "electron_capture": {"reaction": "Se_O(+6) + e⁻ → Se_O(+5)", "centre": "attractive", "energy_released_eV": {"HSE06": 5.13, "DD-r²SCAN": 5.66, "HISS": 5.48, "r²SCAN": 4.95}, "barrier_rests_on_an_extended_curve_in": "r²SCAN", "barrier_on_the_curves_eV": {"HSE06": "not found, as the level stops moving", "DD-r²SCAN": "not found, as the level stops moving", "HISS": "not found, as the level stops moving"}, "Marcus's_barrier_eV": {"HSE06": 0.7, "DD-r²SCAN": 0.91, "HISS": 0.61}, "emitted_light_eV": {"HSE06": 1.95, "DD-r²SCAN": 2.38, "HISS": 2.06, "r²SCAN": 1.94}, "its_width_at_0_K_eV": {"r²SCAN": 0.57}, "doubts_on_the_cross_section": "The coupling was taken at a minimum beyond the stretch over which the curves follow one orbital, so it may be another orbital's. An attractive centre often captures much faster through its hydrogen-like states.", "direct_multiphonon_cross_section_at_300_K_cm²": {"r²SCAN": 5.5e-19}, "in_HSE06": {"coupling_eV_per_u½Å": 0.071, "coupling_taken_at": "Se_O(+6)", "Sommerfeld_factor_at_300_K": 63.0}}, "hole_capture": {"reaction": "Se_O(+5) + h⁺ → Se_O(+6)", "centre": "repulsive", "energy_released_eV": {"HSE06": 0.59, "DD-r²SCAN": 0.92, "HISS": 1.1, "r²SCAN": -0.36}, "Marcus's_barrier_eV": {"HSE06": 0.36, "DD-r²SCAN": 0.27, "HISS": 0.27}, "absorbed_light_that_frees_the_carrier_eV": {"HSE06": 3.77, "DD-r²SCAN": 4.2, "HISS": 4.51, "r²SCAN": 2.65}, "doubts_on_the_cross_section": "The coupling along the line is very weak, as it is where symmetry forbids it, so other vibrations, or a band just past the edge, may carry the capture. The coupling was taken at a minimum beyond the stretch over which the curves follow one orbital, so it may be another orbital's. A point charge overstates the repulsion of so heavy or weakly screened a carrier.", "direct_multiphonon_cross_section_at_300_K_cm²": {"HSE06": "under 1e-24", "DD-r²SCAN": "under 1e-24", "HISS": "under 1e-24", "r²SCAN": "under 1e-24"}, "in_HSE06": {"coupling_eV_per_u½Å": 0.0033, "coupling_taken_at": "Se_O(+6)", "Sommerfeld_factor_at_300_K": 1.5e-11}}, "agreement_between_methods": {"the_level_lies": {"in the gap's lower half": "HSE06, DD-r²SCAN and HISS", "outside the gap": "r²SCAN"}, "the_electron's_capture_is": {"inverted": "HSE06, DD-r²SCAN, HISS and r²SCAN"}, "the_hole's_capture_is": {"not inverted": "HSE06, DD-r²SCAN, HISS and r²SCAN"}, "range_of_λ_among_the_hybrids_as_percent_of_its_mean": 13}, "atoms_in_HSE06": {"orbital_that_takes_the_carrier": "By Löwdin's projections at x = 0.5 and one k-point, which can make like atoms differ, it has 40% on Se1 (mostly p), 16% on O1 (mostly p) and 12% on O3 (mostly p), and 2% on the half of the atoms that is furthest from the defect.", "bonds_and_near_distances_that_change_most_Å_from_+6_to_+5": ["O1–Hf5 2.798 → 2.172", "O1–Se1 1.732 → 2.345", "Hf2–Se1 2.852 → 3.389", "Hf4–O3 2.763 → 2.348", "Hf1–Se1 3.060 → 2.685", "Hf3–Se1 2.892 → 3.184"], "columns": "atom | place at x = 0, in Å from the defect's middle | move to x = 1, in Å | moments at x = 0 and 1, in μB | Bader charges likewise", "nearest_atoms": ["Se1 | -0.04 -0.06 -1.20 | 0.26 0.45 0.49 | 0.00 0.41 | 2.06 1.49", "Hf1 | -0.83 0.45 1.72 | -0.14 -0.13 -0.01 | 0.00 0.04 | 2.68 2.62", "O1 | -1.43 -0.19 -0.17 | -0.41 -0.27 0.20 | 0.00 0.07 | -1.23 -1.31", "O2 | -0.82 0.99 -2.25 | 0.00 0.21 0.51 | 0.00 0.10 | -1.21 -1.17", "O3 | 1.05 1.20 -0.75 | 0.37 0.43 -0.06 | 0.00 0.10 | -1.22 -1.22", "O4 | -1.28 2.23 1.03 | -0.02 -0.08 -0.01 | 0.00 0.05 | -1.32 -1.31", "O5 | 0.62 -0.95 1.65 | -0.05 -0.05 0.09 | 0.00 0.02 | -1.39 -1.38", "O6 | -1.64 1.20 3.48 | -0.02 -0.03 0.01 | 0.00 0.01 | -1.37 -1.38", "O7 | -2.09 -1.07 2.38 | -0.05 -0.12 0.17 | 0.00 0.00 | -1.40 -1.38", "O8 | 0.89 1.61 2.14 | -0.02 -0.06 -0.06 | 0.00 0.01 | -1.38 -1.39", "O9 | 1.38 -3.19 -0.69 | -0.04 0.03 0.02 | 0.00 0.00 | -1.42 -1.42", "O10 | 3.10 -0.53 -0.12 | -0.14 0.02 -0.03 | 0.00 0.01 | -1.36 -1.36", "O11 | -1.44 -1.41 -2.45 | 0.07 0.09 -0.06 | 0.00 0.02 | -1.33 -1.35", "Hf2 | 0.28 -2.60 -2.45 | -0.02 0.07 0.02 | 0.00 0.01 | 2.73 2.74", "Hf3 | -2.82 0.18 -1.97 | 0.08 -0.07 0.09 | 0.00 0.00 | 2.77 2.79", "Hf4 | 2.10 3.16 0.89 | 0.00 0.01 -0.06 | 0.00 0.01 | 2.79 2.79", "Hf5 | -3.12 -2.19 0.83 | 0.06 0.08 -0.07 | 0.00 0.00 | 2.78 2.79"]}, "curves_in_HSE06": {"columns": "x | Q in u½Å | the cell's energy in eV above its own minimum, of Se_O(+6) | of Se_O(+5). Brackets mark a point that the curve leaves out, as one charge's electrons are changing their state there or before it, and a dash one that wasn't obtained.", "points": ["-0.67 | -6.04 | 2.632 | –", "-0.50 | -4.56 | 1.417 | –", "-0.34 | -3.10 | 0.619 | (4.292)", "-0.19 | -1.75 | 0.186 | (3.691)", "0.00 | 0.00 | 0.000 | (2.895)", "0.17 | 1.51 | 0.112 | 2.066", "0.33 | 3.03 | 0.387 | 1.301", "0.50 | 4.54 | 0.730 | 0.711", "0.67 | 6.06 | 1.058 | 0.312", "0.83 | 7.57 | 1.320 | 0.080", "1.00 | 9.08 | 1.523 | 0.000", "1.22 | 11.12 | (1.859) | 0.188", "1.39 | 12.61 | (2.347) | 0.650", "1.54 | 14.00 | (3.135) | 1.445", "1.69 | 15.33 | (4.311) | 2.651"]}, "host_crystal": {"primitive_cell_Å": ["5.1136 0.0000 -0.0068", "0.0000 5.1816 0.0000", "-0.8647 0.0000 5.2237"], "supercell_matrix": [[-1, 2, -1], [1, 2, 1], [2, -1, -1]], "nearest_image_Å": 12.4, "means_over_directions_in_r²SCAN": {"optical_permittivity": 4.55, "static_permittivity": 17.6, "mean_longitudinal_optical_phonon_meV": 83}, "masses_of_one_band_and_valley_in_HSE06": {"electron": {"density_of_states": 1.6, "harmonic_mean": 1.3}, "hole": {"density_of_states": 3.1, "harmonic_mean": 2.7}}}, "notes_on_the_results": {"notes_with_values_in_HSE06_unless_they_name_another_method": ["This Se_O(+6) lies 0.18 eV above the lowest that was found at that charge, which lies on site 2 of O's 2 kinds (3 Hf at a mean 2.08 Å in the crystal). The level between the two charges' lowest states, which needs a change of site, is at 0.77 eV from the valence band's edge.", "In Se_O(+6), Se has left its site.", "At the other charge's structure Se_O(+6) has a lower electronic state than the one whose values are given: by 0.07 eV in DD-r²SCAN (net spin 0 μB).", "In Se_O(+5), Se has left its site.", "Se_O(+5) is never the lowest charge (a negative U), by at least 0.36 eV: +6 and +4 are equal at 0.41 eV from the valence band's edge, though their lowest states and its own aren't all on one kind of site.", "In HSE06, DD-r²SCAN, HISS and r²SCAN the charge correction of Se_O(+6) is large or fits poorly, so the level is less sure.", "In HSE06, DD-r²SCAN, HISS and r²SCAN the charge correction of Se_O(+5) is large or fits poorly, so the level is less sure.", "In HSE06, DD-r²SCAN and HISS the level stops moving along the line before it reaches the conduction band. An excited state, which an extended curve may follow, or other motions could still take it there, so this doesn't show that electrons are captured slowly.", "In HSE06, DD-r²SCAN and HISS the curves leave out one or more points at or between the minima, from where the energy or slope breaks from their trend, so barriers beyond that are less sure.", "In HSE06, DD-r²SCAN, HISS and r²SCAN an atom moves by over 0.6 Å, so one straight vibration describes the change only roughly.", "In r²SCAN the level lies outside the gap, so one of the two charges would give up its carrier to a band."]}, "run_times": ["HSE06 relaxation and search for lower electronic states in our DFT code, 4 runs (144 atoms): 28 to 44 s each on one H100.", "HSE06 in our DFT code: both charges' relaxations, the points of both curves, and the searches for lower electronic states (144 atoms): 313 s on one H100.", "HSE06 relaxation of the perfect supercell, and band edges in the primitive cell, in our DFT code (144 atoms): 19 s on one H200.", "HSE06 electron–phonon couplings with the band edges in our DFT code (144 atoms): 85 s on one H100.", "DD-r²SCAN in our DFT code: both charges' relaxations, the points of both curves, and the searches for lower electronic states (144 atoms): 404 s on one H100.", "DD-r²SCAN relaxation of the perfect supercell, and band edges in the primitive cell, in our DFT code (144 atoms): 17 s on one H200.", "HISS in our DFT code: both charges' relaxations, the points of both curves, and the searches for lower electronic states (144 atoms): 321 s on one H100.", "HISS relaxation of the perfect supercell, and band edges in the primitive cell, in our DFT code (144 atoms): 49 s on one H200.", "r²SCAN in our DFT code: both charges' relaxations, the points of both curves, and the searches for lower electronic states (144 atoms): 2,268 s on 32 vCPUs (AMD EPYC 9755).", "r²SCAN relaxation of the perfect supercell, and band edges in the primitive cell, in our DFT code (144 atoms): 20 s on 32 vCPUs (AMD EPYC)."]}